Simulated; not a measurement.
{"formula": "BaAgIn2", "space_group": "R-3m", "property": "relaxed structure and formation energy", "method": {"name": "r²SCAN", "program": "dft", "known_error": "On alloys and other crystals with few anions or none in our tests, it missed measured formation enthalpies by 0.05 eV per atom and volumes by 1.5% on average. Its competing phases and elements may have used any of our builds. Put on one zero, their energies agreed within 0.13 meV per atom in nine of ten, but about one magnetic run in fifty ended in another state."}, "notes": ["A learned potential took the relaxation's first steps, and DFT finished it. No distortion of lower symmetry was looked for, except any that an order of spins or orbitals brings, so the crystal may be unstable against one.", "The hull is built from a list of measured and predicted phases of these elements, in the same method. Most of those were relaxed by a learned potential and then loosely by DFT, which in a few left the potential's cell as it was.", "In our tests the cohesive energies of 22 transition metals missed by 0.4 eV per atom on average, and a compound carries its elements' errors in proportion.", "The states at the Fermi level are averaged over about 0.1 eV.", "The formation energy is relative to bcc Ba, fcc Ag and tetragonal In."], "caution": "Some of these results are doubtful; see the notes after them.", "structure": {"cell": {"a": 4.763, "c": 19.007}, "sites": [["Ba", "3a", 0, 0, 0], ["Ag", "3b", 0, 0, 0.5], ["In", "6c", 0, 0, 0.2089]], "relaxed_in": "r²SCAN", "before_relaxation": {"source": "a calculated one from the Alexandria database", "space_group": "R-3m", "cell": {"a": 4.817, "c": 18.858}, "sites": [["Ba", "3a", 0, 0, 0], ["Ag", "3b", 0, 0, 0.5], ["In", "6c", 0, 0, 0.2105]]}}, "values": {"formation_energy_eV_per_atom": -0.405, "energy_above_hull_meV_per_atom": 87, "cohesive_energy_eV_per_atom": 2.83, "band_gap_eV": 0.0, "states_at_fermi_level_per_eV_per_atom": 0.62, "unenhanced_sommerfeld_coefficient_mJ_per_K2_per_mol_of_atoms": 1.46, "density_g_per_cm3": 6.33, "volume_Å3_per_atom": 31.12, "magnetic_order": "none", "dimensions_of_bonding": 3, "is_polar": false, "nearest_neighbours_Å": {"Ag–In": 2.86, "Ba–In": 3.63}, "neighbours": {"Ba": "8 In (6 at 3.63 and 2 at 3.97 Å)", "Ag": "6 In at 2.86 Å", "In": "3 Ag at 2.86 Å, 3 In at 3.18 Å and 4 Ba (3 at 3.63 and 1 at 3.97 Å)"}, "lowest_mixture_of_other_formulas": [{"formula": "BaIn2", "space_group": "Imma", "share_of_atoms": 0.75, "formation_energy_eV_per_atom": -0.655, "structure_is_from": "the Materials Project"}, {"formula": "Ag", "share_of_atoms": 0.25}], "energy_above_that_mixture_meV_per_atom": 87}, "notes_on_the_results": {"notes": ["Another structure of this formula, one from Alexandria in space group P2_1/m, lies 40 meV per atom below the crystal. That structure has a formation energy of −0.444 eV per atom and 29.4 Å³ per atom, and is listed with 8 atoms in its primitive cell. On its own mesh of k-points, that structure's gap is zero in r²SCAN.", "No moments survive from a start with parallel spins."]}, "run_times": {"relaxation_and_ground_state": ["The learned potential PET-MAD, first guess at the structure, which DFT may not use (4 atoms): 15 s on 4 vCPUs (AMD EPYC).", "r²SCAN single point, 3 runs (4 atoms): from 9 s (108 k-points, spin-polarised) to 19 s (320 k-points, spin-polarised, light settings) on 4 vCPUs (Intel Xeon), summing to 39 s.", "r²SCAN relaxation (4 atoms, 320 k-points, 5 steps): 21 s on 4 vCPUs (Intel Xeon).", "r²SCAN relaxation (4 atoms, 1,936 k-points, 5 steps): 16 s on 16 vCPUs (Intel Xeon).", "r²SCAN single point with band energies (4 atoms, 320 k-points, bands at 196 k-points): 31 s on 4 vCPUs (Intel Xeon).", "Together these used 11 vCPU-minutes."]}}